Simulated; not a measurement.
{"formula": "SrCa2P2", "space_group": "P-3m1", "property": "lattice thermal conductivity", "of": {"temperature_K": 300}, "method": {"name": "the phonons' Boltzmann equation with three-phonon, four-phonon and isotope scattering, and wave-like tunnelling between branches, on forces from r²SCAN+rVV10", "program": "The DFT code, phono3py 4.13 and FourPhonon 1.3, with our own scripts for the force constants", "known_error": "In our test of r²SCAN near 300 K on 44 crystals that are bonded in three dimensions, it lay typically 13% above single crystals' measured values and 50% above polycrystals', and one in ten was off by a factor of 2."}, "notes": ["The crystal is taken as perfectly ordered, and any mixing of its elements on one kind of site, as in a solid solution, would usually lower the conductivity, and greatly if their masses differ widely.", "The conductivity is a mean over directions, for the perfect lattice as it is at 0 K, whether or not that survives to this temperature.", "The force constants were fitted to the forces in 114 randomly displaced supercells, with Born charges found by perturbation theory with r²SCAN.", "The strongest bonds set the cubic forces' share, which says little of a loosely held atom.", "The carriers' medians are weighted by the heat that each mode carries, and that of the free path needn't be the product of the other two. These medians follow whichever modes still carry the heat, so more scattering can raise them.", "Branches are counted from the lowest at each wavevector.", "The phonons' mesh has 2,475 wavevectors, and a listed mode's share of the heat is that of all its equivalent wavevectors together. The modes nearest Γ also stand for the longer waves that the mesh misses, so their shares, and those of the lowest frequencies, depend on the mesh.", "Tunnelling between branches is in the conductivity, and is left out of the shares of the heat and of the medians.", "The grains' walls are taken to scatter every phonon. The values by axis within one grain have the bulk crystal's tunnelling.", "Wavevectors q are in the reciprocal axes of the conventional cell.", "The remaining notes are on the crystal's structure and ground state.", "The gap in r²SCAN+rVV10 is typically 20 to 30% too narrow, by our tests."], "structure": {"cell": {"a": 4.689, "c": 7.435}, "sites": [["Sr", "1a", 0, 0, 0], ["Ca", "2d", "1/3", "2/3", 0.3532], ["P", "2d", "1/3", "2/3", 0.7555]], "relaxed_in": "r²SCAN+rVV10", "starting_structure": "a calculated one from the Alexandria database"}, "values": {"conductivity_W_per_m_K": 4.6, "conductivity_by_axis_W_per_m_K": {"a": 4.8, "b": 4.8, "c": 4.1}, "isotopically_pure_conductivity_W_per_m_K": 4.6, "conductivity_in_100_nm_grains_W_per_m_K": 3.0, "conductivity_by_axis_within_one_100_nm_grain_W_per_m_K": {"a": 3.2, "b": 3.2, "c": 2.6}, "frequency_below_which_heat_is_carried_in_100_nm_grains_cm-1": {"50%": 76, "90%": 241}, "percent_of_heat_by_the_lowest_three_branches_in_100_nm_grains": 61, "lattice_thermal_diffusivity_mm2_per_s": 3.4, "isochoric_heat_capacity_MJ_per_m3_K": 1.36, "heat_carriers": {"median_free_path_nm": 39, "median_speed_km_per_s": 3.1, "median_lifetime_ps": 11, "percent_of_heat_capacity_that_carries_half_the_heat": 1.1}, "frequency_below_which_heat_is_carried_cm-1": {"50%": 57, "90%": 168}, "percent_of_heat_by_frequency_cm-1": {"0 to 50": 42, "50 to 100": 33, "100 to 150": 12, "150 to 200": 4, "200 to 250": 3, "250 to 300": 5, "over 300": 1}, "percent_of_heat_by_branch": {"1": 22, "2": 28, "3": 24, "4": 7, "5": 3, "6": 3, "7 to 15": 12}, "modes_that_carry_the_most_heat": [{"branch": 3, "at": "q = (1/15, 0, 0)", "equivalent_wavevectors": 6, "frequency_cm-1": 30, "speed_km_per_s": 5.5, "lifetime_ps": 63, "percent_of_heat": 6.1}, {"branch": 2, "at": "q = (1/15, 0, 1/11)", "equivalent_wavevectors": 6, "frequency_cm-1": 24, "speed_km_per_s": 3.6, "lifetime_ps": 120, "percent_of_heat": 4.0}, {"branch": 1, "at": "q = (1/15, 0, 1/11)", "equivalent_wavevectors": 6, "frequency_cm-1": 19, "speed_km_per_s": 3.4, "lifetime_ps": 98, "percent_of_heat": 2.9}, {"branch": 3, "at": "q = (0, 1/15, 1/11)", "equivalent_wavevectors": 6, "frequency_cm-1": 41, "speed_km_per_s": 5.8, "lifetime_ps": 32, "percent_of_heat": 2.7}, {"branch": 2, "at": "q = (1/15, 1/15, 1/11)", "equivalent_wavevectors": 12, "frequency_cm-1": 33, "speed_km_per_s": 3.7, "lifetime_ps": 34, "percent_of_heat": 2.0}, {"branch": 1, "at": "q = (1/15, 0, 0)", "equivalent_wavevectors": 6, "frequency_cm-1": 16, "speed_km_per_s": 3.0, "lifetime_ps": 61, "percent_of_heat": 1.7}, {"branch": 2, "at": "q = (1/15, 0, 0)", "equivalent_wavevectors": 6, "frequency_cm-1": 20, "speed_km_per_s": 3.7, "lifetime_ps": 38, "percent_of_heat": 1.7}, {"branch": 3, "at": "q = (0, 0, 1/11)", "equivalent_wavevectors": 2, "frequency_cm-1": 18, "speed_km_per_s": 4.3, "lifetime_ps": 110, "percent_of_heat": 1.6}], "heat_capacity_weighted_anharmonic_linewidth_percent_of_frequency": 1.8, "cubic_forces_at_classical_thermal_displacements_percent_of_harmonic": 18, "four_phonon_percent_of_heat_carrying_phonons_scattering": 6, "tunnelling_percent_of_conductivity": 3}, "ground_state": {"method": "r²SCAN+rVV10", "program": "dft", "energy_above_hull_meV_per_atom": 0, "magnetic_order": "none"}, "notes_on_the_results": {"notes": ["The conductivity would be 7% higher without four-phonon scattering, and 1% lower in the relaxation-time approximation.", "Our own correction for the longest sound waves, which phono3py's mesh samples poorly, gives 10% of the conductivity.", "Tunnelling isn't calculated again for the mean values without four-phonon scattering, with one isotope of each element and in grains, but is held at 0.12 W/(m K).", "By the fitted force constants, the lowest optical mode at Γ is 111 cm⁻¹, moving the atoms mostly perpendicular to c, with 62% of its kinetic energy on Sr, 24% on Ca and 15% on P; and the lowest mode of the waves that double the cell, at A, is 68 cm⁻¹, moving the atoms mostly perpendicular to c, with 79% of its kinetic energy on Sr and 11% on P.", "A separate calculation of its harmonic spectrum, by frozen waves, found no imaginary mode at its own wavevectors."]}, "run_times": {"this_property": ["Drawing of randomly displaced supercells: 1 s on 4 vCPUs (AMD EPYC).", "r²SCAN+rVV10 single point, 58 runs: from 5 s (30 atoms, 8 k-points) to 24 s (30 atoms, 16 k-points) on 16 vCPUs, summing to 10 min.", "r²SCAN+rVV10 single point, 60 runs: from 9 s (20 atoms, 2×2×2 k-mesh) to 24 s (20 atoms, 16 k-points) on 4 vCPUs (AMD EPYC), summing to 15 min.", "r²SCAN DFPT permittivity and Born charges with their ground state (5 atoms, 144 k-points, further k-points of its own for the field's response): 12 s on 4 vCPUs (AMD EPYC).", "phono3py and FourPhonon, phonon Boltzmann transport with three-phonon scattering and randomly sampled four-phonon processes, after a fit of force constants to given forces (5 atoms, 2,475 three-phonon q-points): 2.4 min on 16 vCPUs (Intel Xeon).", "Together these used 4.3 vCPU-hours."]}}